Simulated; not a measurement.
{"formula": "Si", "space_group": "Fd-3m", "property": "point defect", "of": {"defect": "C on Si's site"}, "method": {"name": "HSE06 supercell at one k-point, with the atoms relaxed from where r²SCAN left them after a search in PBEsol, and corrected for its size, with r²SCAN's changes of energy in a larger supercell of 128 atoms", "program": "VASP 6.6.1, with our DFT code for the band gap and the permittivities, and pydefect 0.10.1 for the correction", "known_error": "This sort of defect wasn't checked systematically, but donors' levels deeper than 0.1 eV were 0.3 eV from measured ones on average, and anion vacancies' 0.5 eV; those tests had no larger supercell and no relaxation in the hybrid."}, "notes": ["Only the nearest neighbours are listed, so longer bonds may be left out."], "values": {"host_band_gap_eV": 1.15, "stable_charges": [0], "transition_levels": []}, "structure": {"origin_choice": 2, "cell": {"a": 5.444}, "sites": [["Si", "8a", 0.125, 0.125, 0.125]], "relaxed_in": "r²SCAN", "starting_structure": "a measured one from the Crystallography Open Database"}, "ground_state": {"method": "r²SCAN", "program": "our DFT code", "energy_above_hull_meV_per_atom": 0, "magnetic_order": "none"}, "notes_on_the_results": {"notes": ["Charges from +2 to −2 were calculated, in a supercell of 54 atoms whose images lie 11.5 Å apart. There, at one mean-value k-point, away from Γ, VASP relaxed 17 defect structures with PBEsol, and then, with r²SCAN, the best at each charge that the defect held. A relaxation stops, often at its first step in the second functional, once it is predicted to gain under 4 meV more in the first or 8 meV in the second, and that gain is counted. One that runs out of steps may have up to 50 meV left. The size correction (after Kumagai and Oba) uses a static permittivity of 11.7.", "VASP then relaxed the perfect cell and five of the defect's structures in HSE06, on the same lattice. The perfect cell's atoms hardly moved. The valence-band top is the perfect cell's highest level, moved by r²SCAN's step from its k-point to the true top, and the gap of 1.1 eV is HSE06's by our DFT code.", "With r²SCAN, VASP also relaxed the states that are stable or nearly so in a larger supercell, of 128 atoms whose images lie 15.4 Å apart, and corrected them likewise. That changed their energies by −0.22 eV at 0. HSE06 wasn't run in that cell, and its energies at those charges are given the same changes.", "The defect is neutral at every Fermi level, with no level found in the gap. No positive state was found to be stable in the gap. No negative state was found to be stable in the gap.", "Counting from the valence-band top, the study from r²SCAN's energies, in the same gap, has no level in the gap.", "At a charge of 0, it has 4 Si at 2.04 Å, where Si had 4 Si at 2.36 Å.", "The defect's own relaxation in HSE06 gained 0.02 eV at +2, 0.01 eV at +1, 0.00 eV at 0, 0.00 eV at −1 and 0.00 eV at −2.", "The remaining notes are on the crystal's structure and ground state.", "At its size, the gap in r²SCAN is typically 20 to 40% too narrow, by our tests, and can be under half the real one."]}, "run_times": {"this_property": ["Our DFT code, r²SCAN single point (2 atoms, 6×6×6 k-mesh): 5 s on 4 vCPUs (Intel Xeon).", "Our DFT code, HSE06 single point with band energies (2 atoms, 7×7×7 k-mesh, bands at 3 k-points): 4 s on 16 vCPUs (Intel Xeon).", "Our DFT code, r²SCAN single point with band energies (2 atoms, 432 k-points, bands at 4 k-points): 5 s on 4 vCPUs (Intel Xeon).", "Our DFT code, r²SCAN DFPT Γ-point phonons, permittivity and Born charges with their ground state (2 atoms, 7×7×7 k-mesh, 12×12×12 k-mesh for the density and further k-points of its own for the field's response): 14 s on 4 vCPUs (Intel Xeon).", "pydefect, finite-size charge corrections, 23 runs: 2 to 3 s each on 4 vCPUs (AMD EPYC), summing to 54 s.", "Its runs, timed or not, include those on the perfect crystal, and the semilocal search for the defect's structures."]}}